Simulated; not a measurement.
{"formula": "Tl2SrInCl5", "space_group": "Cmc2_1", "property": "Bader charges", "method": {"name": "r²SCAN+rVV10, with Bader's analysis of the density", "program": "our DFT code", "known_error": "In our tests on over 100 crystals, our DFT code's and VASP's mean charges of an element differed by 0.01 e in the median, and by about 0.3 e at most, in perchlorates, where our DFT code's match a calculation with all the electrons."}, "notes": ["Sites are numbered by element in the order of the structure's list, and are given only where an element's atoms differ by 0.05 e or more.", "A Bader charge is not an oxidation state: in a salt it's usually smaller, and in an alloy it also counts how the atoms share the space.", "Our own script averages the atoms' charges, and gives any maximum of the density on a bond between two like atoms of a non-metal or metalloid to those atoms.", "The values leave out spin–orbit coupling.", "The remaining notes are on the crystal's structure and ground state.", "Without spin–orbit coupling, the gap in r²SCAN+rVV10 of a halide of Tl or Pb is typically about 10% too narrow."], "structure": {"cell": {"a": 4.263, "b": 17.905, "c": 16.168}, "sites": [["Tl", "4a", 0, 0.0302, 0], ["Tl", "4a", 0, 0.1723, 0.4236], ["Sr", "4a", 0, 0.2789, 0.6395], ["In", "4a", 0, 0.4329, 0.2411], ["Cl", "4a", 0, 0.116, 0.6197], ["Cl", "4a", 0, 0.2095, 0.0184], ["Cl", "4a", 0, 0.2448, 0.2534], ["Cl", "4a", 0, 0.4392, 0.6384], ["Cl", "4a", 0, 0.4415, 0.8894]], "relaxed_in": "r²SCAN+rVV10", "starting_structure": "a calculated one from the Alexandria database"}, "values": {"mean_charges_e": {"Tl": 0.73, "Sr": 1.62, "In": 0.77, "Cl": -0.77}, "charges_of_unlike_sites_e": {"Cl1": -0.77, "Cl2": -0.8, "Cl3": -0.8, "Cl4": -0.76, "Cl5": -0.73}, "mean_basin_volumes_Å3": {"Tl": 32.5, "Sr": 18.7, "In": 35.7, "Cl": 34.8}}, "ground_state": {"method": "r²SCAN+rVV10", "program": "our DFT code", "energy_above_hull_meV_per_atom": 104, "magnetic_order": "none"}, "notes_on_the_results": {"notes": ["The basins leave out 5% of the cell, where the density is under 0.001 electrons per bohr³."]}, "run_times": {"this_property": ["Our DFT code, r²SCAN+rVV10 single point with Bader charges (18 atoms, 80 k-points): 38 s on 16 vCPUs (Intel Xeon)."]}}